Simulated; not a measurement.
{"material": "amorphous SiO₂/largely crystalline HfO₂ with an oxide layer of 75% Zr and 25% Al", "family": "dipole layers between amorphous silica and largely crystalline hafnia", "design": {"dopant": "Zr", "codopant": "Al", "share": 25}, "added_cations_1e14_per_cm2": {"Al": 1.81, "Zr": 5.44}, "method": "Learned potentials made this structure. NEP89 quenched the two films, and PET-MAD relaxed them, and then, with every mass set to 25 u, melted the middle of the stack at 5000 K, held it at 3200 K for 4.5 ps, cooled it to 1400 K in 9 ps and then to 100 K, and relaxed it. r²SCAN at 500 eV (PAW, Γ point, dipole correction) then relaxed it for up to 12 steps, towards 0.12 eV/Å. Atoms tagged 0 stayed where the potentials put them, and those tagged 2 moved as one body. The undoped stacks' and crystalline oxides' values were calculated beforehand in the DFT code, with the same PAW files. A threshold shift is the vacuum step of a blank, which is the same stack with a layer of HfO₂, less this stack's.", "check_against_measurements": "This method missed its check: for six elements, differences between mean shifts were 0.32 V off, where 0.25 was allowed and predicting no change gives 0.44. That supports a large change's direction, and not its size. The other quantities are unchecked. Measured with Al alone, in other stacks: +40 mV for each 10¹⁴/cm² (Suarez-Segovia et al., IEEE Electron Device Letters), and +0.12 V for 0.56 nm of its oxide (Zheng et al., IEEE Transactions on Electron Devices, 2022). No measured shift was compared for Zr.", "limits": "There is no silicon channel, gate metal or fixed charge, and the layer was put at the interface by hand. The potentials have no explicit long-range electrostatics. PET-MAD's energies favour large dipoles more than r²SCAN's do, so it probably exaggerates differences between layers. The slab's free faces can set its gap. The melt's height is fixed by an assumed volume for each oxide, which the added thickness mostly repeats.", "note": "This is one small glass. Its step scatters from glass to glass by 0.6 to 1.2 V, depending on the layer, so only the mean of many is a prediction. A state's shares are as the DFT code divides it among the atoms, and another division would give other shares.", "zero_of_the_shifts": "The blank only adds HfO₂ to HfO₂, which should shift nothing, yet its vacuum step lies 0.26 ± 0.05 V from that of the stack with no layer, for an unknown cause. So the zero of these shifts is unsure by about that much, and those from the blank were mostly more negative than the measured ones. This layer's mean shift is negative from the blank and positive from the stack with no layer, so the calculation doesn't show which way it moves a threshold.", "threshold_shift_of_all_cells_V": {"mean": -0.049, "standard_error": 0.066, "cells": 128, "mean_from_the_stack_with_no_layer": 0.216}, "r2SCAN": {"vacuum_step_hafnia_less_silica_eV": -2.565, "slab_gap_eV": 2.967, "highest_filled_state_shares": {"O": 0.95, "Si": 0.04, "Hf": 0.0, "Zr": 0.0, "Al": 0.01}, "lowest_empty_state_shares": {"O": 0.43, "Si": 0.0, "Hf": 0.54, "Zr": 0.03, "Al": 0.0}, "threshold_shift_V": 0.788, "largest_force_left_eV_per_angstrom": 0.113, "dopants": {"Al": {"effective_coordination_number": 4.59, "oxygen_bond_angstrom": 1.824, "share_of_its_oxygens_on_Si": 0.6, "share_of_its_oxygens_on_Hf": 0.4}, "Zr": {"effective_coordination_number": 5.53, "oxygen_bond_angstrom": 2.08, "share_of_its_oxygens_on_Si": 0.34, "share_of_its_oxygens_on_Hf": 0.75}}, "Si_O_Si_bridges": 41, "oxygens_on_one_Si": 14, "O_O_bonds": 0}, "structure_from_the_learned_potentials": {"cell_angstrom": [10.5, 10.5, 29.0], "elements": "O O Si O Si Si Si O O O O Si O O O O O O O Si O Si O Si O Si Si O O Si O Si O O O O O Si O O Si O Si Si O O Si O O O O Si Si O O O Si O Si O O O O O O O O Si O Si Si O O O O O Hf O O Hf Hf Hf O O Hf O O O O O Hf O O Hf Hf Hf Hf O O O O O Hf O Hf O O O Hf O O O O O O O Hf Hf Hf Hf Hf O Hf Hf O O O O O O Hf O O Hf O O O Hf O O Hf O O O O Zr O Zr Zr O O O O O Zr Zr O O O O O Al Zr Al O O O", "tags": "10101110010010010110101010010010010000111011101000000100111001110110001011212111111121122221121212111121122121122222111111212111111121111221111111111111111111111111111", "positions_angstrom": [[3.388, 1.315, 9.846], [4.858, 1.587, 7.489], [3.85, 7.256, 9.952], [4.294, 5.002, 6.567], [2.299, 1.731, 10.986], [9.676, 1.553, 10.735], [2.908, 9.374, 12.056], [9.667, 4.363, 5.972], [8.791, 8.791, 8.115], [0.755, 1.774, 10.496], [9.619, 6.216, 7.635], [8.195, 3.984, 6.593], [3.147, 5.772, 10.262], [8.882, 0.385, 5.021], [7.023, 5.058, 6.236], [8.823, 2.897, 10.516], [2.601, 3.229, 5.756], [1.632, 9.545, 17.798], [6.288, 3.826, 10.023], [2.325, 1.642, 5.857], [9.906, 6.644, 17.987], [7.65, 1.052, 5.866], [8.738, 2.527, 14.792], [9.894, 7.629, 8.372], [6.222, 7.432, 13.047], [5.708, 5.776, 6.824], [1.197, 8.036, 6.096], [8.634, 6.971, 12.298], [0.794, 8.129, 7.693], [0.125, 5.529, 6.541], [4.367, 9.446, 12.815], [8.999, 10.402, 8.121], [2.305, 1.253, 7.46], [1.877, 8.561, 13.056], [0.942, 1.291, 5.114], [7.701, 0.554, 7.418], [5.988, 5.991, 8.412], [3.509, 1.893, 8.366], [9.393, 1.259, 12.313], [3.061, 8.516, 10.68], [3.231, 4.803, 11.593], [0.524, 9.231, 5.243], [5.065, 8.286, 13.724], [2.28, 7.52, 14.256], [2.669, 3.256, 11.41], [8.339, 3.732, 8.189], [7.55, 6.655, 13.464], [3.242, 3.494, 8.376], [4.696, 9.592, 6.932], [5.389, 7.23, 6.163], [7.774, 2.646, 5.814], [4.857, 0.524, 6.231], [4.173, 8.086, 6.84], [8.034, 5.464, 10.257], [3.883, 7.493, 8.334], [3.593, 0.827, 5.248], [7.846, 3.847, 9.706], [1.273, 1.141, 19.588], [9.305, 6.221, 11.026], [1.544, 5.079, 7.201], [6.196, 0.616, 5.333], [8.144, 0.127, 14.203], [6.948, 2.227, 12.935], [9.954, 7.274, 9.973], [0.556, 6.672, 5.475], [9.186, 0.426, 9.658], [2.393, 0.415, 11.96], [10.387, 0.167, 5.6], [2.803, 8.039, 5.98], [2.924, 4.26, 6.971], [8.312, 1.577, 13.5], [10.269, 0.291, 7.211], [4.977, 2.924, 20.869], [8.401, 1.11, 21.268], [6.102, 4.62, 22.156], [4.344, 2.069, 16.658], [1.828, 6.367, 23.132], [5.012, 6.347, 20.729], [6.707, 0.592, 16.744], [1.33, 6.407, 19.467], [6.243, 6.464, 17.668], [0.99, 9.979, 16.024], [7.245, 3.137, 19.492], [8.438, 7.996, 21.178], [9.513, 1.118, 22.91], [6.23, 3.52, 15.525], [0.231, 4.766, 19.731], [6.101, 1.12, 22.163], [8.299, 2.868, 23.257], [3.157, 8.118, 23.094], [6.99, 6.373, 21.537], [10.049, 8.647, 15.509], [3.882, 7.228, 14.09], [1.828, 9.864, 23.136], [4.104, 8.073, 21.246], [6.991, 2.869, 21.538], [6.037, 2.664, 17.616], [8.297, 6.362, 23.253], [9.341, 10.376, 17.051], [2.793, 8.152, 19.518], [2.071, 3.276, 17.425], [0.133, 8.176, 19.84], [9.514, 4.619, 22.898], [2.885, 4.718, 19.428], [8.75, 4.337, 18.994], [3.153, 1.116, 23.084], [0.076, 2.86, 22.194], [7.507, 8.24, 17.401], [6.991, 9.87, 21.541], [8.504, 4.61, 21.116], [2.491, 6.419, 21.265], [8.296, 9.864, 23.263], [0.075, 6.366, 22.197], [0.075, 9.864, 22.206], [6.1, 8.12, 22.164], [0.788, 4.613, 23.97], [4.028, 4.626, 21.248], [4.198, 1.159, 21.303], [5.909, 9.998, 18.418], [3.428, 4.845, 17.242], [4.704, 0.508, 15.423], [10.005, 2.783, 18.471], [9.513, 8.118, 22.906], [8.712, 8.014, 19.128], [3.155, 4.62, 23.082], [0.642, 1.503, 16.017], [7.811, 5.695, 16.645], [2.675, 9.937, 21.294], [7.53, 6.309, 19.405], [7.584, 9.695, 19.561], [9.713, 6.67, 15.962], [5.056, 9.84, 20.608], [0.787, 1.118, 23.979], [1.412, 3.095, 19.32], [4.287, 2.015, 14.055], [3.319, 4.336, 15.362], [5.347, 4.569, 18.019], [1.826, 2.865, 23.131], [0.786, 8.113, 23.978], [5.327, 1.278, 19.011], [1.369, 9.745, 19.762], [5.242, 8.025, 18.647], [4.511, 6.603, 16.661], [2.544, 2.832, 21.206], [8.019, 3.336, 17.156], [5.557, 3.485, 13.614], [4.326, 9.855, 17.102], [7.979, 9.382, 15.675], [9.355, 1.819, 16.765], [5.768, 9.185, 14.923], [9.662, 4.898, 15.059], [4.75, 4.65, 12.15], [1.245, 3.033, 13.879], [7.288, 5.09, 13.816], [3.396, 8.131, 17.496], [0.613, 4.789, 13.442], [1.037, 6.508, 14.651], [2.311, 8.383, 15.661], [2.316, 5.528, 12.709], [10.252, 5.094, 11.649], [2.091, 6.385, 17.622], [6.065, 5.606, 10.057], [2.446, 2.509, 15.369], [7.914, 4.231, 15.422], [5.297, 7.059, 10.629], [2.71, 0.374, 15.213], [8.101, 7.423, 14.799]]}, "structure_after_r2SCAN": {"cell_angstrom": [10.5, 10.5, 29.0], "elements": "O O Si O Si Si Si O O O O Si O O O O O O O Si O Si O Si O Si Si O O Si O Si O O O O O Si O O Si O Si Si O O Si O O O O Si Si O O O Si O Si O O O O O O O O Si O Si Si O O O O O Hf O O Hf Hf Hf O O Hf O O O O O Hf O O Hf Hf Hf Hf O O O O O Hf O Hf O O O Hf O O O O O O O Hf Hf Hf Hf Hf O Hf Hf O O O O O O Hf O O Hf O O O Hf O O Hf O O O O Zr O Zr Zr O O O O O Zr Zr O O O O O Al Zr Al O O O", "tags": "10101110010010010110101010010010010000111011101000000100111001110110001011212111111121122221121212111121122121122222111111212111111121111221111111111111111111111111111", "positions_angstrom": [[3.431, 1.325, 9.851], [4.858, 1.587, 7.489], [3.914, 7.266, 9.948], [4.294, 5.002, 6.567], [2.356, 1.747, 10.993], [9.725, 1.552, 10.717], [3.03, 9.41, 12.058], [9.667, 4.363, 5.972], [8.791, 8.791, 8.115], [0.811, 1.764, 10.509], [9.619, 6.216, 7.635], [8.195, 3.984, 6.593], [3.246, 5.761, 10.239], [8.882, 0.385, 5.021], [7.023, 5.058, 6.236], [8.888, 2.905, 10.5], [2.601, 3.229, 5.756], [1.872, 9.552, 17.792], [6.326, 3.847, 10.049], [2.325, 1.642, 5.857], [10.084, 6.38, 18.001], [7.65, 1.052, 5.866], [9.009, 2.584, 14.747], [9.894, 7.629, 8.372], [6.389, 7.542, 13.033], [5.708, 5.776, 6.824], [1.197, 8.036, 6.096], [8.766, 6.954, 12.272], [0.794, 8.129, 7.693], [0.125, 5.529, 6.541], [4.506, 9.473, 12.773], [8.999, 10.402, 8.121], [2.305, 1.253, 7.46], [2.016, 8.628, 13.109], [0.942, 1.291, 5.114], [7.701, 0.554, 7.418], [5.988, 5.991, 8.412], [3.509, 1.893, 8.366], [9.45, 1.275, 12.303], [3.128, 8.522, 10.699], [3.322, 4.813, 11.576], [0.524, 9.231, 5.243], [5.21, 8.36, 13.72], [2.462, 7.556, 14.262], [2.705, 3.283, 11.418], [8.339, 3.732, 8.189], [7.698, 6.749, 13.461], [3.242, 3.494, 8.376], [4.696, 9.592, 6.932], [5.389, 7.23, 6.163], [7.774, 2.646, 5.814], [4.857, 0.524, 6.231], [4.173, 8.086, 6.84], [8.101, 5.456, 10.253], [3.883, 7.493, 8.334], [3.593, 0.827, 5.248], [7.879, 3.84, 9.712], [1.914, 1.162, 19.5], [9.393, 6.193, 10.992], [1.544, 5.079, 7.201], [6.196, 0.616, 5.333], [8.132, 0.236, 14.198], [7.081, 2.448, 13.002], [10.016, 7.279, 9.964], [0.556, 6.672, 5.475], [9.215, 0.427, 9.656], [2.495, 0.447, 11.985], [10.387, 0.167, 5.6], [2.803, 8.039, 5.98], [2.924, 4.26, 6.971], [8.399, 1.677, 13.488], [10.269, 0.291, 7.211], [5.393, 2.963, 20.896], [8.835, 1.123, 21.244], [6.51, 4.646, 22.144], [4.658, 2.187, 16.795], [2.236, 6.392, 23.121], [5.414, 6.377, 20.73], [6.943, 0.593, 16.797], [1.762, 6.401, 19.479], [6.549, 6.516, 17.676], [1.276, 10.041, 16.026], [7.658, 3.187, 19.491], [8.861, 8.01, 21.165], [9.921, 1.144, 22.898], [6.569, 3.444, 15.614], [0.699, 4.752, 19.81], [6.509, 1.145, 22.151], [8.707, 2.893, 23.245], [3.565, 8.144, 23.082], [7.398, 6.398, 21.526], [10.296, 8.674, 15.64], [4.055, 7.254, 14.058], [2.236, 9.889, 23.124], [4.506, 8.1, 21.233], [7.399, 2.895, 21.526], [6.421, 2.741, 17.665], [8.705, 6.388, 23.241], [9.59, 10.585, 16.901], [3.144, 8.206, 19.509], [2.35, 3.459, 17.287], [0.497, 8.146, 19.71], [9.922, 4.644, 22.886], [3.322, 4.723, 19.375], [9.247, 4.387, 19.028], [3.561, 1.142, 23.072], [0.484, 2.886, 22.182], [7.89, 8.272, 17.393], [7.399, 9.896, 21.529], [8.925, 4.665, 21.114], [2.91, 6.432, 21.251], [8.704, 9.89, 23.252], [0.483, 6.391, 22.185], [0.483, 9.89, 22.194], [6.508, 8.146, 22.153], [1.196, 4.639, 23.958], [4.43, 4.65, 21.235], [4.598, 1.201, 21.253], [6.213, 10.042, 18.467], [3.83, 4.883, 17.142], [5.036, 0.591, 15.552], [10.431, 2.804, 18.492], [9.921, 8.144, 22.894], [9.053, 7.983, 19.111], [3.563, 4.646, 23.07], [1.024, 1.574, 16.012], [7.948, 5.835, 16.457], [3.058, 9.938, 21.298], [7.843, 6.338, 19.41], [7.937, 9.674, 19.561], [9.877, 6.707, 15.958], [5.448, 9.859, 20.622], [1.195, 1.144, 23.968], [1.865, 3.119, 19.233], [4.555, 2.006, 14.131], [3.903, 4.338, 15.241], [5.703, 4.634, 18.017], [2.234, 2.891, 23.119], [1.194, 8.138, 23.966], [5.678, 1.326, 19.099], [1.736, 9.76, 19.767], [5.554, 8.071, 18.639], [4.836, 6.668, 16.63], [2.95, 2.89, 21.2], [8.443, 3.536, 17.174], [5.639, 3.659, 13.76], [4.568, 9.971, 17.24], [8.238, 9.476, 15.663], [9.75, 2.006, 16.676], [5.887, 9.21, 14.968], [9.827, 4.979, 14.982], [4.817, 4.638, 12.18], [1.522, 3.169, 13.95], [7.37, 5.205, 13.872], [3.699, 8.188, 17.459], [0.762, 4.849, 13.39], [1.233, 6.533, 14.67], [2.568, 8.419, 15.667], [2.435, 5.615, 12.674], [10.369, 5.078, 11.6], [2.447, 6.408, 17.624], [6.124, 5.624, 10.046], [2.789, 2.547, 15.323], [8.134, 4.307, 15.39], [5.361, 7.075, 10.637], [3.036, 0.421, 15.305], [8.364, 7.574, 14.708]]}, "run_times": ["melt and quench of 2 cells with the learned potential PET-MAD, 64 runs (167 atoms): 2,811 to 7,148 s each on 4 vCPUs (AMD EPYC, Intel Xeon).", "r²SCAN relaxation, 128 runs (167 atoms): 130 to 963 s each on 16 vCPUs (AMD EPYC, Intel Xeon).", "HSE06 single point, 4 runs (167 atoms): 444 to 1,041 s each on 16 vCPUs (AMD EPYC, Intel Xeon)."]}